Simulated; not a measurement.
{"formula": "SrPb2CdF8", "space_group": "Pmmm", "property": "spin–orbit splittings at the band edges", "method": {"name": "r²SCAN with spin–orbit coupling", "program": "dft", "known_error": "In our tests on 11 semiconductors with no atom heavier than tellurium, r²SCAN's split-off energies were typically 5% under the measured ones (in Carrier and Wei, arXiv:cond-mat/0403409), while its gaps are usually too narrow, and its spin splittings have had only one test against measurement (Sakano et al., arXiv:1205.3005)."}, "notes": ["The bands, and so the gap, were made self-consistent with spin–orbit coupling, with no atom moved.", "The crystal has an inversion, which with time reversal keeps every level twofold, so no band's spins are split.", "Coordinates of k are in the reciprocal axes of the conventional cell.", "The remaining notes are on the crystal's structure and ground state.", "Without spin–orbit coupling, the gap in r²SCAN of a halide of Tl or Pb is typically about 10% too narrow.", "With spin–orbit coupling a gap in r²SCAN is usually too narrow, so it needn't be nearer the real one than the gap without."], "structure": {"cell": {"a": 4.066, "b": 5.795, "c": 8.081}, "sites": [["Sr", "1a", 0, 0, 0], ["Pb", "2t", 0.5, 0.5, 0.2591], ["Cd", "1c", 0, 0, 0.5], ["F", "2o", 0.5, 0.2462, 0], ["F", "2p", 0.5, 0.228, 0.5], ["F", "4u", 0, 0.2362, 0.2644]], "relaxed_in": "r²SCAN", "starting_structure": "a calculated one from the Alexandria database"}, "values": {"r²SCAN_gap_without_the_coupling_eV": 4.15, "r²SCAN_gap_with_the_coupling_eV": 3.95, "valence_top_at": "zone-boundary point k = (0.5, 0.5, 0.5)", "conduction_bottom_at": "zone-boundary point k = (0, 0.5, 0)", "valence_spin_splitting_meV": 0, "valence_spin_splitting_coefficient_α_eV_Å": 0, "conduction_spin_splitting_meV": 0, "conduction_spin_splitting_coefficient_α_eV_Å": 0}, "ground_state": {"method": "r²SCAN", "program": "dft", "energy_above_hull_meV_per_atom": 13, "magnetic_order": "none"}, "notes_on_the_results": {"notes": ["Without the coupling, neither edge is a threefold level that lies clear of the other bands, so no split-off energy is given."]}, "run_times": {"this_property": ["r²SCAN+SOC single point with band energies (12 atoms, 48 k-points, with a search for the band edges over many further k-points): 14 s on 16 vCPUs (Intel Xeon)."]}}